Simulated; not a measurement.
{"title": "AsH₃(g) → AsH₂* + H*, at the two atoms of one dimer (bare Si and bare Sn) on Si(001)-2×1", "sort": "dissociative adsorption", "process": "epitaxy on Si from the vapour, or its doping, pretreatment or contamination", "equation": "AsH₃(g) → AsH₂* + H*", "surface": "Si(001)-2×1: rows of dimers, eight to a cell. It is clean. The site is the two atoms of one dimer (Si and Sn), which are bare. In the equation, * marks a group on the surface.", "molecules": ["arsine"], "series": [{"series": "dissociative adsorption, as the site's atoms change (reaction: AsH₃(g) → AsH₂* + H*; crystal: Si; face: (001)-2×1; cover of the other sites: none; site: the two atoms of one dimer)", "what_changes": "the site's atoms", "here": "at the two atoms of one dimer (bare Si and bare Sn)"}, {"series": "dissociative adsorption, as the reaction changes (crystal: Si; face: (001)-2×1; cover of the other sites: none; at the two atoms of one dimer (bare Si and bare Sn))", "what_changes": "the reaction", "here": "AsH₃(g) → AsH₂* + H*"}], "method": {"slab": "The slab has 7 atomic layers, and was built at the bulk's r²SCAN+rVV10 lattice constants. Its lowest two layers are held, as is the underside's ending of H. The top's reconstruction and cover were chosen, and weren't tested against others. For this record DFT relaxed all but the 64 held atoms of the slab's 144 (SnSi₁₁₁H₃₂), in a periodic cell of 15.37 by 15.37 Å at 90° (2.36 nm²) that is 25 Å high.", "dft": "Plane-wave PAW DFT in our DFT code, with a cutoff of 510 eV (around which the plane waves fade out), the single k-point (0.25, 0.25), Gaussian smearing of 0.02 eV and a dipole correction. Each gas is one molecule in a box, at the same cutoff. Structures were converged on r²SCAN+rVV10's own forces, to 0.03 eV/Å unless a doubt says otherwise, by our optimiser, in which a learned potential only chooses the next point. Each energy is then a single point with a search for lower electronic states, magnetic ones included. The values in HSE06-D3(BJ), rev-vdW-DF2 and RPBE are such single points on r²SCAN+rVV10's structures, and not those methods' own minima or saddles. RPBE has no dispersion term, so can put a state that dispersion binds, as it does a large adsorbed molecule, far too high.", "search": "Paths were searched with the potential PET-MAD (PET-MAD-S 1.6, learned from r²SCAN without spin), with D3(BJ) added. From 2 choices of reacting atoms it relaxed 215 poses with the bonds half made, tried to climb from 25 of them to saddles, and drove the bonds from 36 other starts, and found 26 paths, repeats included. The choices were of these sorts: AsH₂ goes to the Si atom and H to the Sn atom; AsH₂ goes to the Sn atom and H to the Si atom. Some of those tries were on this slab with its other bare atoms of group IV capped by H, since the potential can let them catch the fragments. A saddle from there was only a first guess on the bare slab. 3 of the lowest paths were then tried in DFT. The record gives one that runs downhill from the gas if there is one, and otherwise the lowest, preferring those without side reactions. Each saddle has a negative curvature in DFT, and was followed down on both sides. A lower path, or another reaction altogether, may exist. Any barrier between the gas and the path's start wasn't searched for in DFT.", "zero_point_terms": "They are harmonic, from the vibrations of 10 atoms at and around the reacting bonds, with all the others held. Each is for r²SCAN+rVV10's own states, and needn't suit a method whose value is between others.", "warnings": "The optimiser's points go through the program's interface for dynamics, which can warn of a trajectory's energy whenever the search jumps to an unrelated structure. A real change of electronic state at a given structure shows against its single point, and is then listed as a doubt."}, "known_errors": ["This sort of step missed our check against measurements. Against 3 measured activation energies of hydrides' and HCl's sticking on Si(001) and Ge(001), with zero-point terms added and the lowest of our mechanisms for each, r²SCAN+rVV10 was off by 0.33 eV on average (98% of their mean size), and too low in each. On the same structures the error was 0.26 eV (77%) in HSE06-D3(BJ), 0.21 eV (62%) in rev-vdW-DF2, 0.19 eV (57%) in RPBE. An apparent activation energy of sticking is only a rough measure of the saddle's energy from the gas.", "In 94 random steps of this kind, a second search with two to four times the tries found a path more than 0.1 eV lower, or one with no barrier, in 6, where barriers averaged 1.0 eV. Six slower ones hadn't ended, and neither search can find a mechanism that wasn't among its routes.", "On our structures, mostly of non-metals, VASP's single points repeated 133 of r²SCAN+rVV10's barriers to 0.008 eV on average (1% of their mean size), and 159 reaction energies to 0.012 eV (1%). A finer k-mesh moved such values by under 0.01 eV on average (under 1%), and by 0.17 eV at most.", "Energies are electronic ones, extrapolated to no smearing, with no zero-point, thermal or entropy terms and no spin–orbit coupling. They hold for this slab and coverage, and the slab's size wasn't varied for this case."], "doubts": ["Some of these results are doubtful; see the notes after them."], "reacting_bonds": {"site_and_mechanism": "AsH₂ goes to the Si atom and H to the Sn atom", "bonds_to_form": ["As145–Si11", "H146–Sn12"], "bonds_to_break": ["As145–H146"]}, "outcome": "One saddle was found on the path.", "values": [{"quantity": "barrier", "definition": "The energy of the saddle less that of the path's start.", "eV": {"r²SCAN+rVV10": 0.92, "HSE06-D3(BJ)": 1.07, "rev-vdW-DF2": 0.92, "RPBE": 0.89}, "agreement": "The slab's 3 methods with dispersion span 0.15 eV, or 16% of r²SCAN+rVV10's value.", "zero_point_term_to_add_eV": {"r²SCAN+rVV10": -0.09}}, {"quantity": "saddle's energy from the gas", "definition": "The energy of the saddle less that of the reactants apart. It's negative where the saddle lies below the gas's level.", "eV": {"r²SCAN+rVV10": -0.23, "HSE06-D3(BJ)": -0.25, "rev-vdW-DF2": -0.05, "RPBE": 0.38}, "agreement": "The slab's 3 methods with dispersion agree on the sign, and span 0.20 eV, or 87% of r²SCAN+rVV10's value. RPBE, without dispersion, has the opposite sign to r²SCAN+rVV10.", "zero_point_term_to_add_eV": {"r²SCAN+rVV10": -0.02}}, {"quantity": "reverse barrier", "definition": "The energy of the saddle less that of the path's end.", "eV": {"r²SCAN+rVV10": 1.49, "HSE06-D3(BJ)": 1.58, "rev-vdW-DF2": 1.38, "RPBE": 1.38}, "agreement": "The slab's 3 methods with dispersion span 0.20 eV, or 13% of r²SCAN+rVV10's value.", "zero_point_term_to_add_eV": {"r²SCAN+rVV10": -0.05}}, {"quantity": "adsorption energy", "definition": "The energy of the path's start less that of the reactants apart. It's negative where the gas binds. In that state Si11–As145 formed already, though none of the step's bonds has parted. Only places near the reacting sites were searched.", "eV": {"r²SCAN+rVV10": -1.15, "HSE06-D3(BJ)": -1.32, "rev-vdW-DF2": -0.97, "RPBE": -0.51}, "agreement": "The slab's 3 methods with dispersion agree on the sign, and span 0.35 eV, or 30% of r²SCAN+rVV10's value. RPBE, without dispersion, has the same sign as r²SCAN+rVV10.", "zero_point_term_to_add_eV": {"r²SCAN+rVV10": 0.06}}, {"quantity": "reaction energy", "definition": "The energy of the path's end less that of the reactants apart. It's negative where the step releases energy. The product is the minimum in which this path ends, and may not be the lowest.", "eV": {"r²SCAN+rVV10": -1.72, "HSE06-D3(BJ)": -1.82, "rev-vdW-DF2": -1.43, "RPBE": -1.0}, "agreement": "The slab's 3 methods with dispersion agree on the sign, and span 0.39 eV, or 23% of r²SCAN+rVV10's value. RPBE, without dispersion, has the same sign as r²SCAN+rVV10.", "zero_point_term_to_add_eV": {"r²SCAN+rVV10": 0.03}}, {"quantity": "reaction energy to the lowest product found", "definition": "The same equation's energy, to the lowest product of a separate search over sites and conformers, which a learned potential proposed and DFT relaxed. No path to that product was calculated. This case's series take this value. Its route or site, before it relaxed: AsH₂ goes to the Sn atom and H to the Si atom. In it Si11 is bonded to H146, Si27, Si23 and Sn12; Sn12 is bonded to Si28, Si24, Si11 and As145; As145 is bonded to H147, H148 and Sn12; H146 is bonded to Si11.", "eV": {"r²SCAN+rVV10": -1.94, "HSE06-D3(BJ)": -1.98, "rev-vdW-DF2": -1.65, "RPBE": -1.31}, "agreement": "The slab's 3 methods with dispersion agree on the sign, and span 0.33 eV, or 17% of r²SCAN+rVV10's value. RPBE, without dispersion, has the same sign as r²SCAN+rVV10."}], "rate_constants": {"about": "log₁₀ of rates in s⁻¹ over one saddle at one site, by harmonic transition-state theory. Each takes its method's energies, and r²SCAN+rVV10's quantum vibrations of the atoms that the zero-point terms cover, with those under 50 cm⁻¹ raised to that. The spread is that of the methods with dispersion. It isn't the whole error, since tunnelling, other paths, anharmonic motion and the other atoms' entropy are left out. None is given where a barrier is too low for the theory, or from a molecule that the method binds by under 3kT. They haven't been checked against measurements, and aren't rates of growth or etching.", "tables": [{"of": "From the gas over the saddle. It's for a free site and an ideal gas at 1 Torr, and holds while adsorbed molecules mostly desorb again. None is given where they would mostly fill the site.", "rates": [{"celsius": 400, "log10_per_second": {"r²SCAN+rVV10": 3.6, "HSE06-D3(BJ)": 3.8, "rev-vdW-DF2": 2.3, "RPBE": -0.9}, "spread_in_decades": 1.5}, {"celsius": 600, "log10_per_second": {"r²SCAN+rVV10": 3.4, "HSE06-D3(BJ)": 3.5, "rev-vdW-DF2": 2.3, "RPBE": -0.2}, "spread_in_decades": 1.2}, {"celsius": 800, "log10_per_second": {"r²SCAN+rVV10": 3.2, "HSE06-D3(BJ)": 3.3, "rev-vdW-DF2": 2.4, "RPBE": 0.4}, "spread_in_decades": 0.9}, {"celsius": 1000, "log10_per_second": {"r²SCAN+rVV10": 3.2, "HSE06-D3(BJ)": 3.2, "rev-vdW-DF2": 2.5, "RPBE": 0.7}, "spread_in_decades": 0.7}]}, {"of": "From the path's start over the saddle. The molecule can desorb instead, so this doesn't rank gases by how readily they react.", "rates": [{"celsius": 400, "log10_per_second": {"r²SCAN+rVV10": 6.3, "HSE06-D3(BJ)": 5.1, "rev-vdW-DF2": 6.3, "RPBE": 6.5}, "spread_in_decades": 1.2}, {"celsius": 600, "log10_per_second": {"r²SCAN+rVV10": 7.8, "HSE06-D3(BJ)": 6.9, "rev-vdW-DF2": 7.8, "RPBE": 7.9}, "spread_in_decades": 0.9}, {"celsius": 800, "log10_per_second": {"r²SCAN+rVV10": 8.7, "HSE06-D3(BJ)": 8.0, "rev-vdW-DF2": 8.7, "RPBE": 8.8}, "spread_in_decades": 0.7}, {"celsius": 1000, "log10_per_second": {"r²SCAN+rVV10": 9.4, "HSE06-D3(BJ)": 8.7, "rev-vdW-DF2": 9.4, "RPBE": 9.4}, "spread_in_decades": 0.7}]}, {"of": "Backwards from the path's end over the saddle.", "rates": [{"celsius": 400, "log10_per_second": {"r²SCAN+rVV10": 1.9, "HSE06-D3(BJ)": 1.3, "rev-vdW-DF2": 2.7, "RPBE": 2.7}, "spread_in_decades": 1.4}, {"celsius": 600, "log10_per_second": {"r²SCAN+rVV10": 4.4, "HSE06-D3(BJ)": 3.9, "rev-vdW-DF2": 5.1, "RPBE": 5.0}, "spread_in_decades": 1.2}, {"celsius": 800, "log10_per_second": {"r²SCAN+rVV10": 6.0, "HSE06-D3(BJ)": 5.6, "rev-vdW-DF2": 6.5, "RPBE": 6.5}, "spread_in_decades": 0.9}, {"celsius": 1000, "log10_per_second": {"r²SCAN+rVV10": 7.1, "HSE06-D3(BJ)": 6.7, "rev-vdW-DF2": 7.5, "RPBE": 7.5}, "spread_in_decades": 0.8}]}]}, "notes": ["HSE06-D3(BJ)'s values are less sure, since the program warned of the surface before the step, the path's start, the saddle and the path's end (dispersion reference change)."], "states": {"about": "All of these are r²SCAN+rVV10's, unless a key names another method. An atom's number is its place in the cell, and a bonded neighbour is any atom within about 1.3 times the sum of the covalent radii, which at a saddle can be a mere contact. Energies count from the surface before the step, with any arriving gas far away. An imaginary wavenumber is from DFT's curvature along a direction that the optimiser's model gave, so its size is a lower limit. Stiff vibrations are the harmonic ones above 1300 cm⁻¹, of the atoms around the reacting bonds alone. Bader's charges are left out where their basins were doubtful, and on a slab with covalent bonds between like atoms, where their signs can mislead. Löwdin's are on another scale, and are too positive by the electrons that their orbitals miss, as their mean shows. A slab's gap and edges are those of the whole thin slab at its k-points, surface states and underside included, so they aren't the material's own. Those points omit Γ, so they can overstate even the slab's gap, and serve only to compare states. Where a molecule has no bound empty level, its LUMO is a state of its box. The dipole is the whole cell's, and is positive where its positive end is on top.", "in_order": [{"state": "the surface before the step", "is": "a minimum", "bonded_neighbours_Å": {"Si11": "Si23 2.32, Si27 2.32, Sn12 2.68", "Sn12": "Si24 2.68, Si28 2.68, Si11 2.68"}, "loewdin_charges_e": {"Si11": 0.2, "Sn12": 0.04, "mean of all atoms": 0.04}, "gap_eV": {"r²SCAN+rVV10": 0.61, "HSE06-D3(BJ)": 0.98}, "band_edges_from_the_vacuum_eV": {"r²SCAN+rVV10": {"highest_filled": -5.31, "lowest_empty": -4.7}, "HSE06-D3(BJ)": {"highest_filled": -5.47, "lowest_empty": -4.48}}, "dipole_e_Å": -0.27}, {"state": "the arriving gas", "is": "a molecule of AsH₃", "lengths_Å": {"As145–H146": 1.52}, "stiff_vibrations_per_cm": [2189, 2204, 2204], "bonded_neighbours_Å": {"As145": "H148 1.52, H147 1.52, H146 1.52", "H146": "As145 1.52"}, "loewdin_charges_e": {"As145": 0.09, "H146": 0.03, "mean of all atoms": 0.04}, "homo_lumo_gap_eV": {"r²SCAN+rVV10": 6.79, "HSE06-D3(BJ)": 6.85}}, {"state": "the path's start", "is": "a minimum", "energy_eV": -1.15, "lengths_Å": {"As145–Si11": 2.4, "H146–Sn12": 4.59, "As145–H146": 1.5}, "stiff_vibrations_per_cm": [1766, 2254, 2275], "bonded_neighbours_Å": {"Si11": "Si23 2.35, Si27 2.35, As145 2.40, Sn12 2.73", "Sn12": "Si28 2.69, Si24 2.69, Si11 2.73", "As145": "H148 1.50, H146 1.50, H147 1.54, Si11 2.40", "H146": "As145 1.50"}, "loewdin_charges_e": {"Si11": 0.04, "Sn12": 0.0, "As145": 0.42, "H146": 0.07, "mean of all atoms": 0.04}, "gap_eV": {"r²SCAN+rVV10": 0.61, "HSE06-D3(BJ)": 0.99}, "dipole_e_Å": 0.18}, {"state": "the saddle", "is": "a saddle", "energy_eV": -0.23, "lengths_Å": {"As145–Si11": 2.39, "H146–Sn12": 2.13, "As145–H146": 1.74}, "angles_deg": {"H146–As145–Si11": 86, "As145–H146–Sn12": 118}, "imaginary_wavenumber_per_cm": 822, "stiff_vibrations_per_cm": [2084, 2230], "bonded_neighbours_Å": {"Si11": "Si23 2.34, Si27 2.34, As145 2.39, Sn12 2.66", "Sn12": "H146 2.13, Si24 2.62, Si28 2.62, Si11 2.66", "As145": "H148 1.50, H147 1.52, H146 1.74, Si11 2.39", "H146": "As145 1.74, Sn12 2.13"}, "loewdin_charges_e": {"Si11": 0.02, "Sn12": 0.05, "As145": 0.25, "H146": 0.03, "mean of all atoms": 0.04}, "gap_eV": {"r²SCAN+rVV10": 0.64, "HSE06-D3(BJ)": 1.02}, "dipole_e_Å": 0.06}, {"state": "the path's end", "is": "a minimum", "energy_eV": -1.72, "lengths_Å": {"As145–Si11": 2.38, "H146–Sn12": 1.72, "As145–H146": 4.32}, "stiff_vibrations_per_cm": [1871, 2080, 2149], "bonded_neighbours_Å": {"Si11": "Si23 2.36, Si27 2.36, As145 2.38, Sn12 2.62", "Sn12": "H146 1.72, Si24 2.58, Si28 2.58, Si11 2.62", "As145": "H148 1.52, H147 1.53, Si11 2.38", "H146": "Sn12 1.72"}, "loewdin_charges_e": {"Si11": 0.08, "Sn12": 0.31, "As145": 0.04, "H146": -0.06, "mean of all atoms": 0.04}, "gap_eV": {"r²SCAN+rVV10": 0.64, "HSE06-D3(BJ)": 1.02}, "dipole_e_Å": -0.24}]}, "structures": {"about": "Positions in Å of the reacting groups and the atoms that hold them, with the vacuum along +z. The slab is periodic in its plane, so two bonded atoms may be printed a cell apart. The minima and saddles are r²SCAN+rVV10's.", "the path's start": "Si11 8.36 7.69 14.85; Sn12 10.96 7.69 15.69; Si23 7.79 5.68 13.76; Si24 11.43 5.83 13.81; Si27 7.79 9.69 13.76; Si28 11.43 9.55 13.81; As145 6.85 7.69 16.72; H146 6.98 6.54 17.67; H147 5.34 7.69 16.41; H148 6.98 8.85 17.66", "the saddle": "Si11 8.25 7.69 14.86; Sn12 10.85 7.68 15.44; Si23 7.78 5.66 13.78; Si24 11.44 5.75 13.76; Si27 7.77 9.71 13.79; Si28 11.45 9.62 13.78; As145 8.06 7.61 17.24; H146 9.79 7.37 17.25; H147 6.78 7.12 17.91; H148 8.01 9.07 17.61", "the path's end": "Si11 8.12 7.69 15.04; Sn12 10.73 7.68 15.26; Si23 7.79 5.71 13.80; Si24 11.45 5.72 13.74; Si27 7.79 9.67 13.80; Si28 11.45 9.65 13.75; As145 7.14 7.58 17.20; H146 11.44 7.69 16.82; H147 5.73 7.70 16.63; H148 7.25 9.09 17.36"}, "notes_on_the_results": {"doubts": ["The program warned of the lowest product in HSE06-D3(BJ) (dispersion reference change).", "Another proposed path, which might be lower, came to nothing in DFT. It reacted in another way first."]}, "run_times": ["relaxations with the learned potential PET-MAD and D3(BJ) (144 atoms): 56 s on 8 vCPUs (AMD EPYC).", "r²SCAN+rVV10 relaxation in our DFT code, with the learned potential PET-MAD choosing the steps, 9 runs (144 to 148 atoms): 66 to 1,100 s each on 16 vCPUs (AMD EPYC, Intel Xeon).", "r²SCAN+rVV10 single point in our DFT code, with a search for lower electronic states, 12 runs (144 to 148 atoms): 147 to 409 s each on 16 vCPUs (AMD EPYC, AMD EPYC 9755, Intel Xeon).", "search for the step's paths with the learned potential PET-MAD and D3(BJ), 2 runs (148 to 162 atoms): 1,313 to 13,542 s each on 16 vCPUs (AMD EPYC).", "r²SCAN+rVV10 relaxation of a molecule in our DFT code, with the learned potential PET-MAD choosing the steps (4 atoms): 14 s on 8 vCPUs (AMD EPYC).", "r²SCAN+rVV10 single point of a molecule in our DFT code, with a search for lower electronic states (4 atoms): 15 s on 8 vCPUs (AMD EPYC).", "r²SCAN+rVV10 search for saddles and their ends in our DFT code, with the learned potential PET-MAD choosing the steps (148 atoms): 4,524 s on 16 vCPUs (AMD EPYC).", "search for the lowest product with the learned potential PET-MAD and D3(BJ) (148 atoms): 1,015 s on 16 vCPUs (AMD EPYC).", "rev-vdW-DF2 single point in our DFT code, with a search for lower electronic states, 2 runs (144 to 148 atoms): 96 to 97 s each on 16 vCPUs (AMD EPYC, Intel Xeon 6975P-C).", "RPBE single point in our DFT code, with a search for lower electronic states, 2 runs (144 to 148 atoms): 67 to 115 s each on 16 vCPUs (AMD EPYC, AMD EPYC 9755).", "HSE06-D3(BJ) single point in our DFT code, with a search for lower electronic states (148 atoms): 23 s on one H100.", "rev-vdW-DF2 single point of a molecule in our DFT code, with a search for lower electronic states (4 atoms): 11 s on 8 vCPUs (AMD EPYC).", "RPBE single point of a molecule in our DFT code, with a search for lower electronic states (4 atoms): 7 s on 8 vCPUs (AMD EPYC).", "HSE06-D3(BJ) single point of a molecule in our DFT code, with a search for lower electronic states (4 atoms): 12 s on 8 vCPUs (AMD EPYC).", "HSE06-D3(BJ) single point in our DFT code, with a search for lower electronic states (144 atoms): 20 s on one H200.", "rev-vdW-DF2 single points on 3 structures in our DFT code, with a search for lower electronic states (148 atoms): 340 s on 16 vCPUs (AMD EPYC).", "RPBE single points on 3 structures in our DFT code, with a search for lower electronic states (148 atoms): 272 s on 16 vCPUs (AMD EPYC).", "HSE06-D3(BJ) single points on 3 structures in our DFT code, with a search for lower electronic states (148 atoms): 71 s on one H200.", "r²SCAN+rVV10 force constants by finite differences in our DFT code, 4 runs (144 to 148 atoms): 613 to 1,212 s each on 16 vCPUs (AMD EPYC, Intel Xeon).", "r²SCAN+rVV10 force constants by finite differences in our DFT code (4 atoms): 38 s on 8 vCPUs (AMD EPYC)."]}